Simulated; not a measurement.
{"formula": "OsAl2", "space_group": "I4/mmm", "property": "relaxed structure and ground state", "method": {"name": "OFR2", "program": "VASP 6.6.1", "in_general": "The crystal is relaxed with density functional theory in VASP, a plane-wave PAW code, using OFR2, a meta-GGA functional that takes the density's Laplacian in place of the orbitals' kinetic energy, with spin. DFT starts from a learned potential's guess (PET-MAD or PET-OMat) where that lies near the starting structure, and from the starting structure too where the guess goes far. A few collinear magnetic orders are tried wherever a moment survives, and the relaxation keeps the starting symmetry unless such an order lowers it. All this is at 0 K, for perfectly ordered crystals, without zero-point energy, spin–orbit coupling, a Hubbard U or long-range dispersion forces. VASP gives the energies, forces and stresses, and our own optimiser moves the atoms and the cell, with the stress corrected for the finite cutoff. In our tests 14 of 17 magnets with up to four atoms gave a result, for 4 to 38 core-hours each, and most larger ones hadn't after three hours on 16 CPUs. Its stress missed its energy's slope by enough to move the volumes of elemental H, Mn and Fe by 4 to 5%, and its forces on Zr were noisy by up to 0.08 eV/Å. Two elements that it doesn't take here converged in it to energies that seem too low by over 0.1 eV per atom, and a compound could do the same.", "caveats": ["In our tests this functional took one or more elements, which it isn't run on, to energies that seem too low by over 0.1 eV per atom. A compound could do the same."]}, "structure": {"cell": {"a": 3.155, "c": 8.277}, "sites": [["Os", "2a", 0, 0, 0], ["Al", "4e", 0, 0, 0.3385]], "relaxed_in": "OFR2", "starting_structure": "a calculated one from the Materials Project", "before_relaxation": {"space_group": "I4/mmm", "cell": {"a": 3.155, "c": 8.303}, "sites": [["Os", "2a", 0, 0, 0], ["Al", "4e", 0, 0, 0.3387]]}}, "values": {"volume_Å3_per_atom": 13.73, "density_g_per_cm3": 9.84, "formation_energy_eV_per_atom": -0.556, "band_gap_eV": 0.32, "least_direct_gap_eV": 1.28, "magnetic_order": "none"}, "notes_on_the_results": {"notes": ["Relaxed OsAl₂: space group I4/mmm, 3 atoms in the primitive cell, 13.73 Å³ per atom, 9.84 g/cm³", "Neighbours: Os has 10 Al (8 at 2.60 and 2 at 2.80 Å) and 4 Os at 3.15 Å. Al has 5 Os (4 at 2.60 and 1 at 2.80 Å) and 5 Al at 2.67 Å.", "Formation energy: −0.556 eV per atom, from hcp Os (space group P6_3/mmc) and fcc Al (space group Fm-3m).", "Magnetism: no moments survive from a start with parallel spins.", "Band gap (OFR2): 0.32 eV, indirect, from a point near k = (0.22, 0.22, 0) to a point near k = (0.31, 0.31, 1). The least direct gap is 1.28 eV, at a point near k = (0.5, 0.37, 0.5). Here k is in the reciprocal axes of the conventional cell."]}, "run_times": {"this_calculation": ["VASP, OFR2 single point, 2 runs (3 atoms): 45 s (128 k-points, spin-polarised, light settings) and 52 s (512 k-points) on 4 vCPUs (AMD EPYC).", "The learned potential PET-OMat, finite-difference Hessian to precondition DFT's relaxation, 2 runs (3 atoms): 9 to 15 s each on 4 vCPUs (AMD EPYC).", "VASP, OFR2 relaxation, 2 runs (3 atoms, 3 steps): 1.9 min (200 k-points) and 1.9 min (512 k-points) on 4 vCPUs (AMD EPYC).", "VASP, OFR2 single point with band energies (3 atoms, 512 k-points, bands at 384 k-points): 2.3 min on 4 vCPUs (AMD EPYC).", "Together these used 32 vCPU-minutes."]}}